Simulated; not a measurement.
{"film": "amorphous In–Sn oxide (In:Sn = 1:1)", "defect": "one added H", "series": "Added H atoms in amorphous In–Sn oxide (In:Sn = 1:1), from site to site", "method": "Plane-wave PAW DFT in our DFT code, at the one k-point (¼, ¼, ¼) and at the film's own fixed lattice. r²SCAN found the structures, with the middle of a smooth cutoff at 330 eV in the searches and then at 540 eV. HSE06, DD-PBE0 and HISS are single points at those structures, at 510 eV. DD-PBE0 has 1/ε∞ = 0.252 of exact exchange, by the film's calculated ε∞, and HISS is a double range-separated hybrid. An even number of electrons was relaxed without spin, and then tested for a lower magnetic state in r²SCAN, but in the hybrids only at saddles with a narrow gap. \"HSE06, relaxed\" is no single point, but has each structure converged again in HSE06. At each charge DFT relaxed starting structures about the site, and for a full shell that stayed there a learned potential proposed more. The lowest form at the site was taken, which needn't be the lowest in the cell. Where hops were searched, it then settled, step by step, into any lower minimum that it reaches with its electrons kept, either over less than 0.2 eV or, if that minimum is no hop away, by a way no higher than its lowest hop. Values are for the settled form unless they say otherwise. H was searched throughout one sphere, of radius 3.5 Å about an O, so its forms lie at different places. At +1 it's a hydroxyl. At −1 it was searched as H⁻ on metal, and separately as a hydroxyl beside two electrons that metals trap within 4.2 Å of the H, and a level takes the lower of those in each method unless it says otherwise. That second search mostly began by drawing two metals together as the O between them made way, or by making room for a lone pair on any Sn, Sb or Ge. It had no learned potential, hops or settling, so how fast its form arises is unknown, and charge 0 wasn't started from it. A formation energy has the Fermi level at the conduction edge, counts O from ½O₂ and H from ½H₂ at rest, and has Kumagai and Oba's correction for a charge's images. A level (q/q′) is the Fermi level at which those charges tie. Levels are counted from the same method's conduction edge in the perfect cell, with its atoms at rest, so a negative one is in the gap and a positive one in the band. That edge is at Γ, from a 2×2×2 mesh. Electrons that spread over more than a quarter of the atoms are the band's, and give no value. Atoms' shares and charges, lengths and harmonic wavenumbers are r²SCAN's. A free energy adds the ideal gas and three modes for each atom that comes or goes, and no other change in the film's vibrations or edges. To see whether the glass itself had relaxed, each full shell's form was undone, with any missing O put back in the best of up to 25 holes. A form one hop away wasn't, and may include such a gain. It's the end of one of the lowest few hops, and others may end lower. A metal counts as bonded to O and to H within 2.65 and 2.45 Å for In and 2.6 and 2.35 Å for Sn. A bond to O is broken or made if it passes that by 0.15 Å on both sides. Coordinates are in Å from the O, the vacant site, the H or the middle of two H.", "film's_making": "The film is modelled by 6 cubic and periodic cells of 154 atoms, with no surface and no hydrogen of their own. They're fully oxidised (In at +3, Sn at +4), so no cation dopes them, and they have no carriers. A learned potential cooled each from a melt, at 30 K/ps from 1,900 to 700 K, at no pressure. Its cations began mixed at random, and cells so small can't show whether they would separate. 1 more of this film's cells was dropped for beginning to crystallise. r²SCAN relaxed the cells to zero pressure, though a cube keeps a shear stress, mostly of 1 to 2 GPa, and aged them: it put a vacancy (neutral, and +2) or a proton at each O, or a hydride beside each metal atom, relaxed, undid that and relaxed again, and kept forms that were over 0.04 eV lower with no O–O or metal–metal bond. A wider search can still find lower ones. A sputtered or ALD film isn't made so, and its structure may differ.", "known_errors": "A random sample of defects was repeated, across some tens of amorphous oxides of In or Sn with various other cations. At the same structures, 34 r²SCAN levels differed in VASP by 0.03 eV, and 70 formation energies by 0.05 (root mean squares; 2 and 4% of the gap). From each method's conduction edge, 136 levels lay on average 0.53 eV higher in r²SCAN than in the RPA with G₀W₀'s edge, and 0.38 higher in HSE06 (20 and 14% of G₀W₀'s gap). DD-PBE0's and HISS's differed from the RPA's by 2 and 4% of it (root mean squares), though their gaps are 19 and 23% wider. None of those was a one-electron level, or that of a hydroxyl's own search. At 16 sites in ten oxides with other cations than In, Ga and Zn, about 50% more starts were added to r²SCAN's search for a hydroxyl at −1. Fourteen kept their energy within 0.05 eV. One came out 0.09 eV higher, and one 0.74 lower, which lowers its level by about a third of r²SCAN's gap. The following tests are of the same methods in amorphous In–Ga–Zn oxides. At 34 sites r²SCAN's search was repeated with twice the effort and another seed. Of their 60 forms, 49 kept their energy within 0.05 eV. Seven came out lower, by up to 0.4 eV (about 30% of r²SCAN's gap), and four higher, by up to 0.75. Forms in five compositions were relaxed again in cells eight times as large, in r²SCAN at the lower cutoff and with no new search. Some bare vacancies then gave their electrons to the band, and fell by 0.4 to 1.5 eV (30% of r²SCAN's gap or more), so the small cell can hold forms that a film wouldn't. They were all three neutral ones whose filled level lay within 0.3 eV of the conduction edge, three of 13 from there to 0.7, and seven of nine at +1 within 0.6, but none of 13 deeper forms. With electrons kept at the defect, 39 levels moved by 0.05 eV (root mean square; 4% of that gap), and 81 formation energies by 0.06, but 20 others, in which more than five atoms move over 0.5 Å, by 0.18 (15%). Those tests were made before the hydroxyl was searched at −1. With about twice the starts its energy stayed within 0.05 eV at 17 of 24 sites, fell at six, by up to 0.3 eV (about 25% of r²SCAN's gap), and rose at one, by 0.4. A site then also starts from the whole cell's other minima, which lowered about one in eight, by a median of 0.3 eV and up to 1.2. Others may be missed by as much. In cells eight times as large, 20 forms with two electrons trapped beside one H were relaxed again too. Five of the nine whose filled level lay over r²SCAN's conduction edge or within 0.3 eV of it gave them to the band, but none of 11 deeper ones. With their electrons kept, their levels moved by 0.05 eV (root mean square; 3% of r²SCAN's gap). With the hydroxyl, 13 r²SCAN levels differed in VASP by 0.02 eV (2% of the gap), and 11 lay on average 0.57 eV over the RPA's, HSE06's 0.36 over, DD-PBE0's 0.04 under and HISS's 0.06 over (19, 12, 1 and 2% of G₀W₀'s gap). The correction for images puts its whole charge at the H, which by a model of two point charges lowers its level by about 0.02 eV.", "lab_check": "Nothing that this method gives for defects in this film has been checked against measurements. Against six measured amorphous oxides with Sn or Mg, HSE06's gaps were on average 31% too narrow, and HISS's and DD-PBE0's 12 and 15% off (root mean squares). What follows is of the same method in oxides of In, Ga and Zn alone. We found no measured thermodynamic level or formation energy of this defect in an amorphous film, so those and their trends with composition are unchecked. r²SCAN and HSE06 make H a shallow donor in crystalline ZnO, In₂O₃ and β-Ga₂O₃, as H or muonium is observed to be, while DD-PBE0 and HISS put its (+1/−1) level 0.3 eV under β-Ga₂O₃'s conduction edge. In dense amorphous InGaZnO₄ each method makes the lowest H⁺ stabler than the lowest H⁻ up to the conduction edge, in all eight cells, and in HSE06 no neutral atom was stable at any of 58 sites, as measured carriers and muons imply. A hydroxyl beside two trapped electrons, which was searched after that check, is stabler than the cell's lowest H⁺ at the edge in one of them in DD-PBE0 and HISS, and in none in r²SCAN or HSE06. With no bar set, H⁻'s filled level there (at the 50 or so sites where it stood out from the valence band) was on average 27% shallower in HSE06 than a measured state that grows with H but may be OH's, and 3 to 6% deeper in HISS and DD-PBE0. Five of hydrogen's harmonic wavenumbers in crystalline ZnO and In₂O₃ were 5.3% from measured ones in r²SCAN (root mean square, with the stretches' anharmonicity taken out), which just misses our bar of 5%. HSE06's gap of amorphous InGaZnO₄ is 21% under measured ones, and DD-PBE0's and HISS's are 8 to 9% over.", "cell": {"atoms": "In28 Sn28 O98", "side_Å": 12.58, "film's_density_g/cm³": 6.7}, "site": "cell 4, site 80, an O that was chosen at random, apart from its cell's others", "cell's_gap_eV": {"r²SCAN": 1.22, "HSE06": 2.2, "DD-PBE0": 2.91, "HISS": 3.18, "HSE06, relaxed": 2.26}, "calculated_static_permittivity_in_the_correction": 15.3, "charges": [{"charge": "+1", "starting_structures": "61, of which 10 went to another place or bonding", "hydrogen_is": "a hydroxyl", "hydrogen": [{"nearest_O_Å": 0.988, "next_O_Å": 1.83, "between_those_O_Å": 2.79, "nearest_O's_metals": "Sn at 2.21 Å (6 O), In at 2.28 Å (6 O), In at 2.29 Å (6 O)", "Bader_charge_e": 0.61}], "from_the_chosen_site_Å": 3.4, "film's_change": {"furthest_move": "O by 0.64 Å", "move_over_0.5_Å": "1 O", "bonds_broken": "1 In–O", "bonds_made": "1 In–O"}, "atoms_within_3.5_Å_xyz": "H 0.00 0.00 0.00; O -0.30 -0.93 -0.11; O 0.57 1.71 -0.30; O 0.20 0.59 2.39; Sn -0.91 -1.05 -2.24; O 0.85 -0.05 -2.57; Sn 1.56 1.74 1.43; O -1.92 0.76 -1.83; In -2.21 -1.41 1.06; In 1.00 -2.54 0.84; O 2.81 0.37 0.65; Sn -1.16 2.48 -1.05; Sn 2.78 -0.17 -1.35; O 2.38 -2.09 -0.84; O -2.55 -1.74 -1.35; O -0.84 -2.37 2.31; O -3.42 0.21 0.44", "H's_wavenumbers_cm⁻¹": [3280, 1046, 946], "formation_energy_eV": {"r²SCAN": -1.46, "HSE06": -1.38, "DD-PBE0": -1.07, "HISS": -1.07, "HSE06, relaxed": -1.32}, "of_which_the_images'_correction_in_r²SCAN_eV": 0.08, "to_add_for_a_free_energy_eV": {"for its H, against 0.05 bar of H₂": {"250 °C": 0.57}}}, {"charge": "0", "searched_without": "any start from the hydroxyl beside trapped electrons, which with one electron may be a form too, and the lowest", "starting_structures": "2, of which 2 gave electrons to the conduction band", "no_form": "r²SCAN found none here, and the hybrids weren't tried."}, {"charge": "−1", "searched_as": "H⁻ on metal", "starting_structures": "45, of which 6 went to another place or bonding and 20 gave electrons to the conduction band", "hydrogen_is": "H on metal", "hydrogen": [{"nearest_O_Å": 2.271, "its_metals": "Sn at 1.85 Å (5 O), Sn at 2.11 Å (5 O), In at 2.26 Å (5 O)", "Bader_charge_e": -0.47}], "from_the_chosen_site_Å": 3.24, "film's_change": {"furthest_move": "O by 0.98 Å", "move_over_0.5_Å": "3 O", "bonds_broken": "3 Sn–O", "bonds_made": "1 In–O and 2 Sn–O"}, "atoms_within_3.5_Å_xyz": "H 0.00 0.00 0.00; Sn 0.04 -0.58 1.75; Sn 1.27 1.66 -0.30; In 0.15 -0.97 -2.03; O 0.17 1.15 -1.95; O 1.78 0.52 1.40; O -1.13 -2.06 -0.80; O -1.16 1.16 1.97; O 0.96 -2.34 1.20; O -1.76 -1.44 2.03; O 2.85 0.75 -1.18; O 1.71 -2.34 -1.33; O 0.32 3.17 0.66; O -3.26 -0.05 0.02", "H's_wavenumbers_cm⁻¹": [1546, 964, 690], "highest_filled_Kohn–Sham_level_with_over_8%_on_H,_where_near_or_over_the_valence_edge_eV": {"HSE06": -1.94, "DD-PBE0": -2.65, "HISS": -2.85}, "formation_energy_eV": {"r²SCAN": 1.65, "HSE06": 1.54, "DD-PBE0": 1.22, "HISS": 1.13}, "of_which_the_images'_correction_in_r²SCAN_eV": 0.07, "to_add_for_a_free_energy_eV": {"for its H, against 0.05 bar of H₂": {"100 °C": 0.31}}}, {"charge": "−1", "searched_as": "a hydroxyl beside two trapped electrons", "starting_structures": "131, of which 93 gave electrons to the conduction band, 8 went to another place or bonding and 11 trapped their charge elsewhere in the film", "hydrogen_is": "a hydroxyl", "hydrogen": [{"nearest_O_Å": 1.006, "next_O_Å": 1.59, "between_those_O_Å": 2.58, "nearest_O's_metals": "Sn at 2.07 Å (6 O), In at 2.27 Å (6 O)", "Bader_charge_e": 0.62}], "trapped_electrons": {"of_the_highest_filled_level": "Sn with 3 O has 30% (and gains 0.89 e)"}, "from_the_chosen_site_Å": 2.96, "film's_change": {"furthest_move": "Sn by 2.27 Å", "move_over_0.5_Å": "1 Sn, 3 O and 2 In", "bonds_broken": "2 In–O and 2 Sn–O", "bonds_made": "3 In–O and 3 Sn–O"}, "atoms_within_3.5_Å_xyz": "H 0.00 0.00 0.00; O 0.21 0.47 -0.87; O -0.23 -0.48 1.50; Sn -0.81 2.25 -0.56; In 1.16 -2.11 1.15; O 0.37 -2.60 -0.69; O -0.23 2.34 1.45; In 1.08 0.91 2.38; O -2.35 -1.67 0.41; In 2.36 0.75 -1.56; O 2.55 1.35 0.72; O -2.53 1.60 0.20; Sn 0.97 -1.61 -2.38; O 2.83 -1.14 -0.37; Sn -1.84 -1.42 2.39; O 0.95 3.19 -1.03", "H's_wavenumbers_cm⁻¹": [2895, 1248, 947], "trapped_electrons'_Kohn–Sham_level_eV": {"r²SCAN": 0.04, "HSE06": -0.44, "DD-PBE0": -1.09, "HISS": -0.92, "HSE06, relaxed": -0.61}, "formation_energy_eV": {"r²SCAN": 0.82, "HSE06": 0.56, "DD-PBE0": 0.26, "HISS": 0.27, "HSE06, relaxed": 0.48}, "of_which_the_images'_correction_in_r²SCAN_eV": 0.11, "relaxed_at_+1,_in_r²SCAN_at_the_lower_cutoff": {"over_the_form_given_at_+1_eV": 0.58, "film's_furthest_atom_from_its_first_place_Å": 1.72}}], "level_(+1/−1)_from_the_conduction_edge_eV": {"r²SCAN": 1.14, "HSE06": 0.97, "DD-PBE0": 0.66, "HISS": 0.67, "HSE06, relaxed": 0.9}, "that_level_with_each_form_at_−1_eV": {"searched as H⁻ on metal": {"r²SCAN": 1.55, "HSE06": 1.46, "DD-PBE0": 1.15, "HISS": 1.1}, "searched as a hydroxyl beside two trapped electrons": {"r²SCAN": 1.14, "HSE06": 0.97, "DD-PBE0": 0.66, "HISS": 0.67, "HSE06, relaxed": 0.9}}, "stable_charge_at_the_conduction_edge,_before_any_hop": {"r²SCAN": "+1", "HSE06": "+1", "DD-PBE0": "+1", "HISS": "+1", "HSE06, relaxed": "+1"}, "those_methods_agree_on_it": true, "notes": ["In the first form at −1, relaxing in HSE06 led to another structure, with a move of 0.6 Å, so that has no value.", "In the second form at −1, in r²SCAN, the highest filled level lies over the conduction edge or within 0.3 eV of it, so in a larger cell the band may take its electrons.", "In the second form at −1, the film doesn't go back once the defect is undone, but in r²SCAN stays 0.65 eV over where it began."], "note_on_the_runs": "A run of rough relaxations has up to four, with the time of all and the steps of the longest.", "run_times": ["rough r²SCAN relaxations of a search, in our DFT code, 69 runs (154 to 155 atoms): 59 to 2,874 s each on 4 vCPUs (AMD EPYC, AMD EPYC 9755, Intel Xeon).", "relaxations with a learned potential, and not DFT, 2 runs (155 atoms): 7 to 8 s each on one shared H100.", "r²SCAN relaxation and single point, in our DFT code, 6 runs (154 to 155 atoms): 275 to 444 s each on 8 vCPUs (AMD EPYC 9755, Intel Xeon).", "single points in HSE06, DD-PBE0, HISS, with the search for lower states, in our DFT code, 4 runs (154 to 155 atoms): 35 to 40 s each on one H100.", "HSE06 relaxation and single point, in our DFT code, 4 runs (154 to 155 atoms): 20 to 28 s each on one H100.", "r²SCAN force constants by finite differences, in our DFT code, 3 runs (155 atoms): 165 to 896 s each on 8 vCPUs (AMD EPYC, Intel Xeon).", "the molecule H₂ in each method, in our DFT code (2 atoms): 55 s on one H200.", "single points in r²SCAN, HSE06, DD-PBE0, HISS, with the search for lower states, in our DFT code (154 atoms): 101 s on one H100.", "single points in HSE06, with the search for lower states, in our DFT code (154 atoms): 33 s on one H100."]}